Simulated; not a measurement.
{"formula": "K2Hf(IO3)6", "space_group": "R-3", "property": "electric field gradients and quadrupole couplings", "method": {"name": "r²SCAN", "program": "dft", "known_error": "In our tests on 74 crystals, 83 quadrupole couplings of various elements lay typically 10% from the measured ones, and within 25% four times in five, though small ones can be far off."}, "notes": ["The gradients are for atoms at rest. Vzz is the tensor's principal value of largest size. A coupling is the size of eQVzz/h, for the isotope's tabulated quadrupole moment Q (Stone, IAEA, INDC(NDS)-0833, 2021). A site's number counts its element's sites in the structure's order.", "Spin–orbit coupling is left out, which can move the gradients at and beside Hf and I. In our tests it moved some heavy elements' by next to nothing, and Bi's in Bi₂Se₃ by over half.", "The remaining notes are on the crystal's structure and ground state.", "The gap in r²SCAN is typically 20 to 30% too narrow, by our tests."], "structure": {"cell": {"a": 11.427, "c": 11.482}, "sites": [["K", "6c", 0, 0, 0.3276], ["Hf", "3a", 0, 0, 0], ["I", "18f", 0.0102, 0.3946, 0.781], ["O", "18f", 0.0498, 0.5767, 0.3559], ["O", "18f", 0.0551, 0.1618, 0.1109], ["O", "18f", 0.0731, 0.551, 0.1169]], "relaxed_in": "r²SCAN", "starting_structure": "a guess, made by putting other elements into another crystal's structure, and relaxing or resizing it with learned potentials"}, "values": {"sites": {"K": {"Vzz_1e21_V_per_m2": 1.43, "asymmetry": 0.0, "isotope": "39K", "quadrupole_coupling_size_MHz": 2.08, "highest_NQR_line_MHz": 1.04}, "Hf": {"Vzz_1e21_V_per_m2": -2.97, "asymmetry": 0.0, "isotope": "177Hf", "quadrupole_coupling_size_MHz": 242, "highest_NQR_line_MHz": 51.9}, "I": {"Vzz_1e21_V_per_m2": -58.2, "asymmetry": 0.39, "Vzz_axis": "at 55° to its shortest bond (to O)", "isotope": "127I", "quadrupole_coupling_size_MHz": 969, "highest_NQR_line_MHz": 282}, "O1": {"Vzz_1e21_V_per_m2": 14.4, "asymmetry": 0.15, "isotope": "17O", "quadrupole_coupling_size_MHz": 8.91, "highest_NQR_line_MHz": 2.66}, "O2": {"Vzz_1e21_V_per_m2": 12.6, "asymmetry": 0.1, "isotope": "17O", "quadrupole_coupling_size_MHz": 7.81, "highest_NQR_line_MHz": 2.34}, "O3": {"Vzz_1e21_V_per_m2": 15.5, "asymmetry": 0.21, "isotope": "17O", "quadrupole_coupling_size_MHz": 9.57, "highest_NQR_line_MHz": 2.85}}}, "ground_state": {"method": "r²SCAN", "program": "dft", "energy_above_hull_meV_per_atom": 0, "magnetic_order": "none"}, "notes_on_the_results": {"notes": ["By Löwdin's projections, I's p orbital along the axis of Vzz holds 1.16 electrons, and the two across it 0.83 each on average. These counts move charge from anions to cations, so they compare only between sites with like neighbours, and to about 0.03 electron. In our tests such counts followed large changes of a gradient, but not always those of about 10%."]}, "run_times": {"this_property": ["r²SCAN single point with electric field gradients (27 atoms, 100 k-points): 12 s on 16 vCPUs (Intel Xeon).", "r²SCAN single point (27 atoms, 100 k-points): 19 s on 16 vCPUs (Intel Xeon).", "Together these used 8.3 vCPU-minutes."]}}